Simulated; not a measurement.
{"formula": "BaPb", "space_group": "Cmcm", "property": "electric field gradients and quadrupole couplings", "method": {"name": "r²SCAN", "program": "dft", "known_error": "In our tests on 74 crystals, 83 quadrupole couplings of various elements lay typically 10% from the measured ones, and within 25% four times in five, though small ones can be far off."}, "notes": ["The gradients are for atoms at rest. Vzz is the tensor's principal value of largest size. A coupling is the size of eQVzz/h, for the isotope's tabulated quadrupole moment Q (Stone, IAEA, INDC(NDS)-0833, 2021).", "Spin–orbit coupling is left out, which can move the gradients at and beside Pb. In our tests it moved some heavy elements' by next to nothing, and Bi's in Bi₂Se₃ by over half.", "We haven't compared a gradient at Pb with measurement, so the known error doesn't cover it."], "caution": "Some of these results are doubtful; see the notes after them.", "values": {"sites": {"Ba": {"Vzz_1e21_V_per_m2": 3.17, "asymmetry": 0.85, "Vzz_axis": "along b (towards a neighbouring Pb)", "isotope": "137Ba", "quadrupole_coupling_size_MHz": 18.1, "highest_NQR_line_MHz": 10.1}, "Pb": {"Vzz_1e21_V_per_m2": -49.3, "asymmetry": 0.53}}}, "structure": {"cell": {"a": 5.388, "b": 12.736, "c": 4.867}, "sites": [["Ba", "4c", 0, 0.1318, 0.25], ["Pb", "4c", 0, 0.422, 0.25]], "relaxed_in": "r²SCAN", "starting_structure": "a calculated one from the Materials Project"}, "ground_state": {"method": "r²SCAN", "program": "dft", "energy_above_hull_meV_per_atom": 0, "magnetic_order": "none"}, "notes_on_the_results": {"notes": ["At Pb, a coarser mesh of k-points may change the gradient by up to a quarter, or by 0.04 × 10²¹ V/m² where it is small.", "Where the asymmetry is near 1, Vzz's sign and axis say little."]}, "run_times": {"this_property": ["r²SCAN single point with electric field gradients, 2 runs (4 atoms): 9 s (2,496 k-points) and 22 s (6,120 k-points) on 16 vCPUs (AMD EPYC)."]}}